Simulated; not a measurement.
{"formula": "CaCo2N2", "space_group": "I4/mcm", "property": "band gap", "method": {"name": "HSE06, without phonons or spin–orbit coupling", "program": "dft", "known_error": "In our tests HSE06 closed several narrow gaps, of up to 0.3 eV, and an optical one of 0.75 eV. A zero can also be false where the real crystal has a lower symmetry."}, "notes": ["The calculation keeps the crystal's symmetry, so it could miss a gap that needs orbitals or charges to order, or atoms to pair.", "The remaining notes are on the crystal's structure and ground state.", "r²SCAN puts the magnetic metals Cr, Fe and Co too low in energy beside many of their compounds, so this crystal's energy above the hull may be too high."], "caution": "The crystal's structure or ground state is in some doubt; see the notes after the results.", "values": {"band_gap_eV": 0.0}, "structure": {"cell": {"a": 5.97, "c": 7.693}, "sites": [["Ca", "4a", 0, 0, 0.25], ["Co", "8h", 0.1331, 0.6331, 0], ["N", "8h", 0.3362, 0.8362, 0]], "relaxed_in": "r²SCAN", "starting_structure": "a calculated one from the Open Quantum Materials Database"}, "ground_state": {"method": "r²SCAN", "program": "dft", "energy_above_hull_meV_per_atom": 129, "band_gap_eV": 0.0, "magnetic_order": "none"}, "notes_on_the_results": {"notes": ["The valence and conduction bands overlap, by at least 0.15 eV.", "The remaining notes are on the crystal's structure and ground state.", "The ground state's bands, in r²SCAN, touch or overlap only slightly, and that functional can close a real gap."]}, "run_times": {"this_property": ["HSE06 single point with band energies (10 atoms, 5×5×5 k-mesh, bands at 8 k-points): 26 s on 16 vCPUs (AMD EPYC).", "HSE06 single point (10 atoms, 5×5×5 k-mesh): 20 s on 16 vCPUs (AMD EPYC).", "Together these used 12 vCPU-minutes."]}}